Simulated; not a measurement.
{"formula": "Ti3SnC", "space_group": "Cmcm", "property": "vacancy", "of": {"defect": "Sn vacancy", "charge": 0}, "method": {"name": "r²SCAN supercell, relaxed in a fixed cell", "program": "dft", "known_error": "In 25 pure metals the vacancy's energy was 0.3 eV from the measured one on average and up to 1.1 eV off; no alloy or metallic compound was checked, and of magnetic compounds only two oxides, whose O vacancies were 0.3 and 0.9 eV too high."}, "notes": ["It is in a supercell of 60 atoms that repeats every 9.5 Å.", "In the compound the chemical potential of Sn is at most its element's, and wherever it is lower, the vacancy costs less by as much.", "The values leave out spin–orbit coupling."], "values": {"formation_energy_with_its_atom_put_in_its_element_eV": 3.16, "the_same_with_no_atom_moved_eV": 3.35, "element_as": "grey Sn (space group Fd-3m)", "change_of_net_moment_muB": 0.0}, "structure": {"cell": {"a": 3.175, "b": 11.408, "c": 8.516}, "sites": [["Ti", "4c", 0, 0.0304, 0.25], ["Ti", "8f", 0, 0.3823, 0.0391], ["Sn", "4c", 0, 0.7448, 0.25], ["C", "4a", 0, 0, 0]], "relaxed_in": "r²SCAN", "starting_structure": "a calculated one from the Alexandria database"}, "ground_state": {"method": "r²SCAN", "program": "dft", "energy_above_hull_meV_per_atom": 0, "magnetic_order": "none"}, "notes_on_the_results": {"notes": ["Relaxing moves the nearest atoms: 9 Ti by between 0.06 Å inwards and 0.09 Å outwards; 2 Sn by 0.10 Å inwards.", "A learned potential (PET-OMat) gave DFT its first guess, and found no other low minimum by pushing the atoms around this vacancy."]}, "run_times": {"this_property": ["The learned potential PET-OMat, relaxations of a supercell with a vacancy (59 atoms, 1 defect position): 31 s on 16 vCPUs (Intel Xeon).", "r²SCAN relaxation in a fixed cell, 2 runs (3×3×3 k-mesh, 4 steps): 30 s (59 atoms) and 40 s (60 atoms) on 16 vCPUs (AMD EPYC).", "r²SCAN single point, 5 runs: from 8 s (10 atoms, 864 k-points) to 3.6 min (59 atoms, 3×3×3 k-mesh, spin-polarised) on 16 vCPUs, summing to 6.5 min.", "r²SCAN single point (10 atoms, 162 k-points): 11 s on 4 vCPUs (Intel Xeon).", "Together these used 2.2 vCPU-hours.", "Its runs, timed or not, include those on the perfect crystal, but not any shared ones behind its element's energy."]}}